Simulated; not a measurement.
{"film": "phosphosilicate glass with one P to eight Si", "guest": "Be", "charge": "0", "method": "Plane-wave PAW DFT in our DFT code, at Γ, in fixed periodic cells with one added atom of the guest. Many starts were proposed by a learned potential, and r²SCAN found every structure here, with a cutoff of 330 eV, coarse grids and a held total spin. Energies are single points at those structures, with a free spin and the program's search for lower electronic states, in r²SCAN, r²SCAN+rVV10 and PBEsol at 570 eV, and in HSE06 and DD-PBE0 at 510 eV. (The cutoffs are smooth, and the program's warnings quote their upper ends, 10% higher.) Another method may prefer another site, spin or path than r²SCAN's. DD-PBE0 is PBE0 with 1/ε∞ of exact exchange, here 0.46. A full shell with a wide gap was tested for a magnetic state only in r²SCAN. There is no spin–orbit coupling, and no thermal or zero-point term. A cell's highest filled and lowest empty Kohn–Sham levels are given where they lie at the guest, shifted for its images, which can put them outside the gap.", "cells": "The film is modelled by 5 periodic cells, with no surface, which were chosen from 12 for a low energy and a wide gap. Each was built from chosen groups, with no dangling bond, by Wooten, Winer and Weaire's bond switching on our own rough springs, at a chosen 2.2 g/cm³, so its chemistry is assumed, and a deposited film has more defects. The learned potential PET-MAD-S 1.6 then relaxed each, with or without a brief anneal, and kept whichever of 50 or more local disturbances lowered it, and r²SCAN+rVV10 relaxed it to zero stress. This record uses 3 of them.", "check_against_measurements": "This film and charge haven't been checked. In the method's main check, which it missed, singly charged ions' barriers in SiO₂ and As₂Se₃ were about a quarter too low. Six looser comparisons were from 56% too low to 31% too high, and four disputed or doubtful measurements were missed by factors of 2 to 9.", "known_errors": "Cells' barriers scatter by a median 21% of their mean. A missed chain leaves a barrier too high, and a missed site too low. Searched twice as hard from another seed, 11 barriers under 2.8 eV moved by a mean of 7% (37% at worst). Higher ones are usually too high: 11 moved by a mean of 12% (39% at worst), mostly downwards. The RPA, at r²SCAN's structures, differed from 113 full shells' barriers by a mean of 4%, and VASP's r²SCAN from 14 barriers by 1%. In cells four times as large, 9 barriers at charge +1 moved by a mean of 1.4%, and 3 other saddles weren't found again. Real films have rarer and deeper traps, and other defects, than a few small cells do.", "film_alone": {"atoms_in_a_cell": {"Si": 32, "P": 4, "O": 74}, "density_g_per_cm3": 2.31, "r²SCAN_permittivity_at_Γ_as_a_median_of_three_cells": {"static": 4.0, "optical": 2.19}, "gap_at_Γ_eV": {"r²SCAN": 6.0, "r²SCAN+rVV10": 5.88, "PBEsol": 5.3, "HSE06": 7.1, "DD-PBE0": 10.04}}, "definitions": "A cell's barrier is the highest top on the lowest chain of hops found that takes the guest from its lowest site to a site at least 10 Å away, and counts from the lowest site. The search, in r²SCAN, pulled the guest from the low sites in many directions, ran elastic bands between some of them, converged the saddles that mattered, and relaxed to both sides of each. The other methods were run only at the first site and r²SCAN's one or two highest tops, so they can miss their own highest. It's that atom's own barrier, with no field and no other defect. The charge is the whole cell's, and the barrier has no correction for its images. The film's strain energy is that of its atoms as they stand, with the guest taken away, over the untouched film. Its lasting change compares the last site with the first, each emptied and relaxed. Two of the film's atoms count as bonded up to 0.33 Å over their covalent radii's sum, unless both are Si, Ge, B or P and they share two or more N, O or C neighbours. A bond is listed as broken or made only if their distance also changes by over 0.5 Å, and a metal's contacts with metals, Si or Ge aren't listed.", "this_charge's_mean_energy_over_the_stablest_at_mid-gap_eV": {"r²SCAN": 0.0, "HSE06": 0.0}, "mean_barrier_eV": {"r²SCAN": 3.35, "r²SCAN+rVV10": 3.31, "PBEsol": 2.97, "HSE06": 3.42, "DD-PBE0": 3.76}, "methods_spread_percent_of_r²SCAN's": 24, "methods_agree_on_the_cells'_order": true, "rates": {"about": "log₁₀ of the rate a second of such a move, from each method's mean barrier, with an assumed prefactor of 10¹³ a second, no field, and the film and the charge unchanged. An error of 0.2 eV is 1.5 powers of ten at 400 °C.", "100 °C": {"r²SCAN": -32.2, "r²SCAN+rVV10": -31.7, "PBEsol": -27.1, "HSE06": -33.2, "DD-PBE0": -37.8, "r²SCAN's_slowest_and_fastest_cells": [-39.6, -26.2]}, "400 °C": {"r²SCAN": -12.1, "r²SCAN+rVV10": -11.8, "PBEsol": -9.2, "HSE06": -12.6, "DD-PBE0": -15.2, "r²SCAN's_slowest_and_fastest_cells": [-16.2, -8.7]}}, "by_cell": {"cell 1": {"search": "8 paths that a learned potential proposed, 421 pulls (88 of them drawing together atoms of the film that had lost a bond) and 14 bands met 212 sites and 50 converged saddles, in 20,196 force calls, of which the last 7,465 gained little or nothing.", "barrier_eV": {"r²SCAN": 2.9, "r²SCAN+rVV10": 2.89, "PBEsol": 2.51, "HSE06": 2.93, "DD-PBE0": 3.22}, "r²SCAN": {"lowest_site": {"film's_bonds_changed": {"broken": {"P–O": 2}, "made": {"P–O": 1}}, "neighbours_Å": "O 1.48, O 1.55, O 1.60", "guest's_Bader_charge_e": 1.76, "cell's_moment_μB": 0, "highest_filled_level": {"over_the_film's_valence_edge_eV": 0.67, "share_on_the_guest": 0.02}, "film's_strain_energy_eV": 6.7, "atoms_within_3.6_Å_of_the_guest_xyz": "O -1.02 -0.93 -0.52; O 0.42 1.41 -0.50; O 1.23 -0.58 0.85; P 2.51 -0.73 0.08; P 1.56 1.52 -1.55; Si -1.26 -2.48 -0.41; O 1.03 0.42 -2.64; O 2.76 0.39 -0.94; O 0.15 -3.28 -0.25; O -2.20 -0.72 2.37; O -3.23 0.81 -0.14; O 2.56 -2.11 -0.62; O 0.12 2.82 2.09"}, "highest_top": {"distance_from_the_lowest_site_Å": 3.1, "film's_bonds_changed_since_then": {"broken": {"P–O": 1}, "made": {"P–O": 2}}, "neighbours_Å": "O 1.53, O 1.57, O 1.68, O 2.00", "guest's_Bader_charge_e": 1.76, "cell's_moment_μB": 0, "film's_strain_energy_eV": 8.05, "atoms_within_3.6_Å_of_the_guest_xyz": "O -0.69 0.97 0.96; O 1.14 -0.86 0.64; O -1.42 -0.87 -0.25; O -0.06 0.21 -1.99; Si -1.63 -0.31 -1.73; P -1.87 0.01 1.54; P 0.70 -1.46 1.95; O -0.69 -1.02 2.42; O -2.58 0.95 -1.97; Si 0.39 1.08 -3.33"}, "hops": [{"top_eV": 1.2, "neighbours_at_the_top_Å": "O 1.46, O 1.57, O 1.59", "next_site_eV": 0.38, "neighbours_there_Å": "O 1.44, O 1.51, O 1.69", "guest_moves_Å": 1.6, "film's_largest_move_Å": 1.3, "lesser_sites_passed": 2}, {"top_eV": 1.67, "neighbours_at_the_top_Å": "O 1.46, O 1.50, O 1.64", "next_site_eV": 0.23, "neighbours_there_Å": "O 1.45, O 1.53, O 1.57", "guest_moves_Å": 2.9, "film's_largest_move_Å": 2.4, "lesser_sites_passed": 3}, {"top_eV": 2.9, "neighbours_at_the_top_Å": "O 1.53, O 1.57, O 1.68, O 2.00", "next_site_eV": 0.47, "neighbours_there_Å": "O 1.50, O 1.50, O 1.59", "guest_moves_Å": 2.5, "film's_largest_move_Å": 2.9, "lesser_sites_passed": 1}, {"top_eV": 2.41, "neighbours_at_the_top_Å": "O 1.42, O 1.49", "next_site_eV": 0.86, "neighbours_there_Å": "O 1.46, O 1.52, O 1.66", "guest_moves_Å": 2.5, "film's_largest_move_Å": 2.7, "lesser_sites_passed": 6}, {"top_eV": 2.3, "neighbours_at_the_top_Å": "O 1.40, O 1.49", "next_site_eV": 0.58, "neighbours_there_Å": "O 1.49, O 1.49, O 1.58", "guest_moves_Å": 2.6, "film's_largest_move_Å": 2.0, "lesser_sites_passed": 3}, {"top_eV": 2.42, "neighbours_at_the_top_Å": "O 1.43, O 1.64, O 1.64", "next_site_eV": 1.61, "neighbours_there_Å": "O 1.49, O 1.70, O 1.71, O 1.89", "guest_moves_Å": 4.1, "film's_largest_move_Å": 3.5, "lesser_sites_passed": 3}], "film's_bonds_changed_at_the_end": {"broken": {"Si–O": 4, "P–O": 2}, "made": {"Si–O": 4, "P–O": 2}}, "lasting_change_in_the_film_eV": 4.97}}, "cell 2": {"search": "6 paths that a learned potential proposed, 1721 pulls (560 of them drawing together atoms of the film that had lost a bond) and 33 bands met 688 sites and 116 converged saddles, in 68,878 force calls, of which the last 8,131 gained little or nothing.", "barrier_eV": {"r²SCAN": 3.9, "r²SCAN+rVV10": 3.8, "PBEsol": 3.41, "HSE06": 3.99, "DD-PBE0": 4.11}, "r²SCAN": {"lowest_site": {"film's_bonds_changed": {"broken": {"Si–O": 2, "P–O": 1}, "made": {"Si–O": 2}}, "neighbours_Å": "O 1.49, O 1.51, O 1.59", "guest's_Bader_charge_e": 1.77, "cell's_moment_μB": 0, "film's_strain_energy_eV": 7.79, "atoms_within_3.6_Å_of_the_guest_xyz": "O -1.40 0.35 -0.36; O 0.87 1.05 0.63; O 0.29 -1.56 0.11; Si -2.27 1.23 0.61; Si 1.18 1.44 2.13; P 0.43 -2.67 1.09; O -2.32 0.61 2.13; O -1.76 2.79 0.74; O 2.14 0.26 2.73; O -0.12 1.61 3.11; O -1.07 -0.07 -3.34; O 1.42 -2.35 2.21"}, "highest_top": {"distance_from_the_lowest_site_Å": 9.2, "film's_bonds_changed_since_then": {"broken": {"Si–O": 6, "P–O": 1}, "made": {"Si–O": 8, "P–O": 1}}, "neighbours_Å": "O 1.46, O 1.60, O 1.89, O 2.08", "guest's_Bader_charge_e": 1.77, "cell's_moment_μB": 0, "film's_strain_energy_eV": 9.27, "atoms_within_3.6_Å_of_the_guest_xyz": "O -1.14 -0.57 0.72; O 1.31 0.93 -0.02; O 1.05 -1.30 0.89; O -0.42 1.34 -1.54; Si 2.21 -0.21 0.85; Si -0.57 -2.03 1.51; Si 1.03 2.10 -1.20; O -0.65 -0.86 -3.02; Si -0.93 0.74 -3.03; O 0.54 -2.78 -1.73; Si -3.04 -1.02 1.04; O -3.24 -1.07 -0.60; O -0.34 -3.41 0.60; O 3.45 -0.43 -0.12; O 2.60 0.37 2.29"}, "hops": [{"top_eV": 2.0, "neighbours_at_the_top_Å": "O 1.39, O 1.47", "next_site_eV": 0.9, "neighbours_there_Å": "O 1.49, O 1.51, O 1.67", "guest_moves_Å": 2.2, "film's_largest_move_Å": 1.8, "lesser_sites_passed": 3}, {"top_eV": 2.87, "neighbours_at_the_top_Å": "O 1.44, O 1.56, O 1.65", "next_site_eV": 1.58, "neighbours_there_Å": "O 1.45, O 1.56, O 1.61", "guest_moves_Å": 3.1, "film's_largest_move_Å": 3.1, "lesser_sites_passed": 1}, {"top_eV": 3.75, "neighbours_at_the_top_Å": "O 1.39, O 1.52", "next_site_eV": 1.7, "neighbours_there_Å": "O 1.46, O 1.52, O 1.69", "guest_moves_Å": 3.6, "film's_largest_move_Å": 2.0, "lesser_sites_passed": 5}, {"top_eV": 3.6, "neighbours_at_the_top_Å": "O 1.51, O 1.65, O 1.67", "next_site_eV": 2.07, "neighbours_there_Å": "O 1.49, O 1.49, O 1.69", "guest_moves_Å": 3.8, "film's_largest_move_Å": 2.7, "lesser_sites_passed": 4}, {"top_eV": 3.74, "neighbours_at_the_top_Å": "O 1.39, O 1.55", "next_site_eV": 2.39, "neighbours_there_Å": "O 1.46, O 1.48, O 1.69", "guest_moves_Å": 2.0, "film's_largest_move_Å": 1.3, "lesser_sites_passed": 1}, {"top_eV": 3.9, "neighbours_at_the_top_Å": "O 1.46, O 1.60, O 1.89, O 2.08", "next_site_eV": 3.43, "neighbours_there_Å": "O 1.48, O 1.66, O 1.72, O 1.82", "guest_moves_Å": 3.0, "film's_largest_move_Å": 2.1, "lesser_sites_passed": 2}], "film's_bonds_changed_at_the_end": {"broken": {"Si–O": 6, "P–O": 1}, "made": {"Si–O": 8, "P–O": 1}}, "lasting_change_in_the_film_eV": 0.27}}, "cell 3": {"search": "10 paths that a learned potential proposed, 669 pulls (172 of them drawing together atoms of the film that had lost a bond) and 20 bands met 329 sites and 65 converged saddles, in 31,639 force calls, of which the last 7,736 gained little or nothing.", "barrier_eV": {"r²SCAN": 3.26, "r²SCAN+rVV10": 3.25, "PBEsol": 2.98, "HSE06": 3.35, "DD-PBE0": 3.95}, "r²SCAN": {"lowest_site": {"film's_bonds_changed": {"broken": {"Si–O": 3, "P–O": 1}, "made": {"Si–O": 3}}, "neighbours_Å": "O 1.48, O 1.52, O 1.62", "guest's_Bader_charge_e": 1.78, "cell's_moment_μB": 0, "film's_strain_energy_eV": 8.32, "atoms_within_3.6_Å_of_the_guest_xyz": "O 1.06 -1.01 0.19; O -1.29 -0.52 -0.60; O 0.53 1.49 0.38; O -0.90 -0.04 2.16; Si -1.81 -2.01 -0.57; Si 2.08 -2.19 0.12; P 1.41 2.66 0.56; O -2.37 1.70 0.97; O 2.31 0.58 -1.97; P -2.31 0.66 1.99; O -1.26 -2.90 0.69; O 1.71 0.40 2.76; Si 0.30 -0.20 3.27; O 0.38 2.41 -2.38"}, "highest_top": {"distance_from_the_lowest_site_Å": 9.8, "film's_bonds_changed_since_then": {"broken": {"Si–O": 3, "P–O": 2}, "made": {"Si–O": 4, "P–O": 1}}, "neighbours_Å": "O 1.42, O 1.50", "guest's_Bader_charge_e": 1.77, "cell's_moment_μB": 0, "film's_strain_energy_eV": 8.82, "atoms_within_3.6_Å_of_the_guest_xyz": "O 0.95 0.79 -0.70; O -0.58 -1.36 -0.21; O -0.72 1.49 1.71; Si 1.82 0.08 -1.92; O 0.27 -0.32 -2.81; P -1.23 -2.64 -0.70; O -1.71 1.43 -2.39; Si -2.03 2.32 1.12; O 2.20 -1.54 -1.99; O 0.95 0.15 3.24; O -1.67 2.98 -0.32; Si -1.15 0.17 -3.24; O 3.30 0.35 -0.95; Si 0.01 1.45 3.20"}, "hops": [{"top_eV": 1.8, "neighbours_at_the_top_Å": "O 1.46, O 1.48, O 1.76", "next_site_eV": 0.39, "neighbours_there_Å": "O 1.49, O 1.50, O 1.66", "guest_moves_Å": 0.5, "film's_largest_move_Å": 2.8, "lesser_sites_passed": 1}, {"top_eV": 2.25, "neighbours_at_the_top_Å": "O 1.40, O 1.51", "next_site_eV": 0.7, "neighbours_there_Å": "O 1.47, O 1.52, O 1.64", "guest_moves_Å": 2.2, "film's_largest_move_Å": 1.6, "lesser_sites_passed": 2}, {"top_eV": 3.01, "neighbours_at_the_top_Å": "O 1.52, O 1.66, O 1.75, O 1.95", "next_site_eV": 0.32, "neighbours_there_Å": "O 1.45, O 1.55, O 1.64", "guest_moves_Å": 4.2, "film's_largest_move_Å": 1.9, "lesser_sites_passed": 6}, {"top_eV": 3.26, "neighbours_at_the_top_Å": "O 1.42, O 1.50", "next_site_eV": 1.4, "neighbours_there_Å": "O 1.51, O 1.51, O 1.55", "guest_moves_Å": 4.2, "film's_largest_move_Å": 2.3, "lesser_sites_passed": 7}, {"top_eV": 2.62, "top_is": "the highest point of a pull or a band, as no saddle converged", "neighbours_at_the_top_Å": "O 1.49, O 1.54, O 1.64", "next_site_eV": 1.37, "neighbours_there_Å": "O 1.51, O 1.52, O 1.55", "guest_moves_Å": 0.4, "film's_largest_move_Å": 0.6}, {"top_eV": 2.76, "neighbours_at_the_top_Å": "O 1.47, O 1.51, O 1.53", "next_site_eV": 2.71, "neighbours_there_Å": "O 1.47, O 1.49, O 1.56", "guest_moves_Å": 1.3, "film's_largest_move_Å": 1.9, "lesser_sites_passed": 2}], "film's_bonds_changed_at_the_end": {"broken": {"Si–O": 3, "P–O": 1}, "made": {"Si–O": 5, "P–O": 1}}, "lasting_change_in_the_film_eV": -5.42}}}, "doubts": ["Some of these results are doubtful; see the notes after them."], "notes_on_the_results": {"doubts": ["In cell 1 the guest leaves the film damaged, so a lower way probably exists, which may be a collective one."]}, "run_times": ["further relaxations at one charge, in r²SCAN at the searches' cutoff, in our DFT code, 3 runs (111 atoms): 58 to 74 s each on one H100.", "a stretch of the search for hops, in r²SCAN at the searches' cutoff, in our DFT code, 8 runs (111 atoms): 423 to 3,641 s each on one H100.", "searches for saddles and their ends with a learned potential, and not DFT, 6 runs (111 atoms): 539 to 729 s each on one shared H100.", "saddles from proposed paths, in r²SCAN at the searches' cutoff, in our DFT code, 3 runs (111 atoms): 165 to 311 s each on one H100.", "bands that could complete a lower chain, in r²SCAN at the searches' cutoff, in our DFT code, 4 runs (111 atoms): 44 to 75 s each on one H100.", "single points in r²SCAN, with the search for lower states, in our DFT code, 12 runs (110 to 111 atoms): 59 to 982 s each on 8 vCPUs (AMD EPYC 9755).", "single points in r²SCAN, then r²SCAN+rVV10, then PBEsol, with the search for lower states, in our DFT code, 7 runs (111 atoms): 78 to 139 s each on 8 vCPUs (AMD EPYC 9755).", "single points in HSE06, then DD-PBE0, with the search for lower states, in our DFT code, 7 runs (111 atoms): 15 to 22 s each on one H100.", "relaxations of the film with the guest taken out, in r²SCAN at the searches' cutoff, in our DFT code, 3 runs (110 atoms): 376 to 567 s each on 4 vCPUs (AMD EPYC 9755)."]}